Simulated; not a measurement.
{"formula": "LaNiOs", "space_group": "Imma", "property": "plasma frequency and Fermi velocity", "method": {"name": "r²SCAN", "program": "The DFT code and BoltzTraP2 26.3.1", "known_error": "In our tests on 28 metals, its plasma frequencies missed the measured ones by 13% in the median and were mostly too high, most of all in the magnets Fe and FeSn, at 1.7 and 2.6 times the measured."}, "notes": ["BoltzTraP2 interpolated the bands from 779 irreducible k-points. The sums over the Fermi surface are at 300 K, without spin–orbit coupling. The plasma frequency is Drude's, unscreened. All electrons are taken to have one mean free path λ, which isn't calculated. Correlations that make electrons heavier are left out.", "These are the figures of the magnetic order that is given, and can change much with that order."], "caution": "The crystal's structure or ground state is in some doubt; see the notes after the results.", "structure": {"cell": {"a": 5.035, "b": 5.472, "c": 7.792}, "sites": [["La", "4e", 0, 0.25, 0.62], ["Ni", "4a", 0, 0, 0], ["Os", "4c", 0.25, 0.25, 0.25]], "relaxed_in": "r²SCAN", "starting_structure": "a calculated one from the Open Quantum Materials Database"}, "values": {"plasma_frequency_eV": 3.98, "rms_fermi_velocity_1e5_m_per_s": 4.08, "resistivity_times_mean_free_path_1e-16_ohm_m2": 13.5, "lowest_plasma_frequency_eV": 2.97, "highest_plasma_frequency_eV": 5.45, "resistivity_times_mean_free_path_along_best_axis_1e-16_ohm_m2": 7.79, "resistivity_times_mean_free_path_along_worst_axis_1e-16_ohm_m2": 22.2, "spin_polarisation_of_current_percent": 1}, "ground_state": {"method": "r²SCAN", "program": "dft", "energy_above_hull_meV_per_atom": 0, "magnetic_order": "ferromagnetic", "kind_of_order_is_decided_in_this_method": false}, "notes_on_the_results": {"notes": ["The plasma frequency is 5.45 eV along a, 3.01 along b and 2.97 along c, with a root mean square of 3.98.", "The resistivity times λ is 7.79 × 10⁻¹⁶ Ω m² along a, 20.3 along b and 22.2 along c, with a harmonic mean of 13.5.", "The mean plasma frequency is 2.84 eV for the majority spin and 2.80 eV for the minority spin, which add in squares. In these sums the two spins have 0.28 and 0.37 states per eV and atom, with root-mean-square velocities of 4.43 and 3.80 × 10⁵ m/s. With one relaxation time, the current's spin polarisation is 1%, in favour of the majority spin.", "The remaining notes are on the crystal's structure and ground state.", "The magnetic order is undecided, since the lowest states are too close to rank with confidence. DFT often gives a metal weak moments that the real one lacks, so this one's may not be real."]}, "run_times": {"this_property": ["r²SCAN single point with band energies, 5 runs (6 atoms, 10×10×10 k-mesh, spin-polarised): from 26 s (bands at 298 k-points) to 48 s (bands at 320 k-points) on 16 vCPUs (Intel Xeon), summing to 2.7 min.", "BoltzTraP2, band interpolation and Boltzmann transport, 3 runs (6 atoms): from 6 s (14 bands, 125 irreducible k-points) to 18 s (16 bands, 779 irreducible k-points) on 4 vCPUs (AMD EPYC), summing to 35 s.", "Together these used 46 vCPU-minutes."]}}